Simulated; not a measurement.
{"formula": "MgAl2Si6O16", "space_group": "P1", "property": "refractive index and optical absorption", "method": {"name": "r²SCAN by independent particles, moved to HSE06's gap, without excitons, local fields, phonons or spin–orbit coupling", "program": "dft", "known_error": "In our tests on 54 crystals with direct gaps over 1.2 eV, it missed the refractive index measured below the gap by 3% on average, while Abbe numbers were about a quarter too high, and absorption near the edge was often only half the measured."}, "notes": ["The onsets share the error of HSE06's gap. In our tests on 19 crystals other than halides to which it gave over 6 eV, HSE06 missed the measured gap, mostly an edge of absorption, by 0.65 eV on average, and was usually too narrow.", "The remaining notes are on the crystal's structure and ground state.", "The gap in r²SCAN is typically 20 to 30% too narrow, by our tests."], "values": {"refractive_index_at_long_wavelengths": 1.49, "electronic_permittivity": 2.23, "refractive_index_at_589_nm": 1.5, "birefringence_at_long_wavelengths": 0.007, "birefringence_at_589_nm": 0.007, "abbe_number": 83, "onset_of_direct_absorption_at_1_per_μm_eV": 7.63, "onset_above_band_gap_eV": 0.96, "onset_of_direct_absorption_at_10_per_μm_eV": 8.81, "direct_absorption_at_589_nm_per_μm": 0, "efficiency_of_an_ideal_solar_cell_0.5_μm_thick_by_direct_absorption_percent": 0.0}, "structure": {"cell": {"a": 5.103, "b": 8.197, "c": 8.265, "alpha": 88.02, "beta": 89.12, "gamma": 85.61}, "sites": [["Mg", "1a", -0.0093, -0.0064, 0.0057], ["Al", "1a", 0.0727, 0.0368, 0.6625], ["Al", "1a", 0.7637, 0.7348, 0.1913], ["Si", "1a", 0.1948, 0.4015, 0.5255], ["Si", "1a", 0.2683, 0.2539, 0.189], ["Si", "1a", 0.267, 0.8916, 0.3342], ["Si", "1a", 0.5765, 0.8895, 0.831], ["Si", "1a", 0.7009, 0.5427, 0.6767], ["Si", "1a", 0.765, 0.3877, 0.029], ["O", "1a", 0.0564, 0.8386, 0.2008], ["O", "1a", 0.1326, 0.2325, 0.6097], ["O", "1a", 0.1253, 0.9094, 0.5055], ["O", "1a", 0.2293, 0.3823, 0.3297], ["O", "1a", 0.2721, 0.9643, 0.8332], ["O", "1a", 0.343, 0.071, 0.2556], ["O", "1a", 0.4622, 0.464, 0.593], ["O", "1a", 0.4892, 0.3058, 0.0601], ["O", "1a", 0.5293, 0.7732, 0.3385], ["O", "1a", 0.6112, 0.7278, 0.7257], ["O", "1a", 0.6708, 0.8537, 0.0152], ["O", "1a", 0.7875, 0.4357, 0.8398], ["O", "1a", 0.7772, 0.0251, 0.7731], ["O", "1a", 0.8087, 0.5334, 0.1419], ["O", "1a", 0.9533, 0.5393, 0.5555], ["O", "1a", 0.9974, 0.2367, 0.0783]], "relaxed_in": "r²SCAN", "starting_structure": "a calculated one from the Alexandria database"}, "ground_state": {"method": "r²SCAN", "program": "dft", "energy_above_hull_meV_per_atom": 57, "magnetic_order": "none"}, "notes_on_the_results": {"notes": ["Every transition is moved up by 1.16 eV, which makes the least direct gap 6.68 eV, as in HSE06. That is also its band gap, to within 0.02 eV.", "The transition across r²SCAN's least direct gap, at Γ, is forbidden or nearly so: its Kane energy 2|p|²/m is under 0.01 eV. The first transition at that point whose mean Kane energy is 1 eV or more lies 1.82 eV higher.", "Direct absorption that is under 1 per μm, but can still matter in a thick piece, begins at the least direct gap of 6.68 eV.", "Some polarisation reaches 1 per μm at 7.54 eV, and at 7.91 eV all of them do, a spread of 0.37 eV. The first polarisation lies at 44° from c and the last at 23° from b, 80° apart.", "Up to 14 eV, the mean ε₂, smoothed, has a peak of 2.4 at 12.3 eV."]}, "run_times": {"this_property": ["HSE06 single point with band energies (25 atoms, 18 k-points, bands at 8 k-points): 47 s on 16 vCPUs (AMD EPYC).", "r²SCAN single point with independent-particle optics, 2 runs (25 atoms, 54 k-points): 20 s (1 k-point for the optics, 52 empty bands) and 3.9 min (80 empty bands) on 16 vCPUs (AMD EPYC).", "Together these used 79 vCPU-minutes."]}}